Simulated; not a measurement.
{"material": "amorphous Si₅₇Ca₂₇Ge₁₆ oxide", "family": "silicate glasses and oxynitrides", "design": {"base": "Si", "second": "Ca", "second_percent": 27, "third": "Ge", "third_percent": 16, "fourth": null, "fourth_percent": 0, "nitrogen": 0}, "nominal_atomic_percent": {"Ca": 9.89, "Ge": 5.86, "O": 63.37, "Si": 20.88}, "method": "One cell of this glass, which learned potentials quenched from the melt and DFT then relaxed. One cell's values scatter about the glass's. Springs kept the hot anions from pairing. So fast a quench leaves more disorder than a real glass has, and the composition may really crystallise or unmix. VASP then calculated the cells in r²SCAN+rVV10 at one k-point, without spin. A cell counts as relaxed if no force is over 0.15 eV/Å. A learned potential proposes how the ions follow a strain or a field, and directions in which it slides are pinned. That can leave one cell's modulus a fifth too high. The moduli are Voigt's averages, an upper bound. Neighbours are counted within 1.32 times the cation's usual distance to its three nearest anions, and their means are over the cations. The mean bond length averages each kind of bond's median. The formation energy is from the elements' crystals and molecules, whose runs had their own cutoff and k-meshes, with no correction. The electrons' responses are plain r²SCAN's. The spectrum is of independent electrons on a finer mesh, with the empty bands raised by HSE06's shift. Tauc's line is fitted where α is 30,000 to 200,000 per cm, and no gap is given where it ends well below the cells' lowest transitions. The index is at 633 nm, from ε∞ in a finite field, with that spectrum's dispersion.", "check_against_measurements": {"summary": "Against measurements on dense films and bulk glasses of oxides and oxynitrides, this method's mean error, and its root-mean-square error in a change, were: density 1% low and 5% (45 cases); Young's modulus 18% low and 21% (29 cases); index 1% high and 3% (34 cases); dielectric constant κ 3% low and 37% (76 cases); Tauc gap 13% low and 23% (31 cases, and 1 with no value). Over amorphous materials of all sorts, they were 1% high and 2% for 50 bond lengths, and 1% high and 13% for 53 coordination numbers. No formation energy or thermal conductivity was compared.", "properties": {"density": {"bar": "met", "least_change_taken_as_resolved": "12%"}, "Young's modulus": {"bar": "missed, with an error in a change of 21% (23% among films), against a bar of 11% and 64% for predicting no change", "least_change_taken_as_resolved": "26%"}, "refractive index": {"bar": "missed, with an error in a change of 4.1% among films, against a bar of 3.5% and 19% for predicting no change", "least_change_taken_as_resolved": "7%"}, "dielectric constant κ": {"bar": "missed, with an error in a change of 37% (45% among films), against a bar of 15% and 90% for predicting no change", "least_change_taken_as_resolved": "45%"}, "Tauc gap": {"bar": "missed, with an error in a change of 23%, against a bar of 9% and 39% for predicting no change", "least_change_taken_as_resolved": "26%"}, "mean bond length": {"bar": "missed, with an error in a change of 2.7% among films, against a bar of 2% and 22% for predicting no change", "least_change_taken_as_resolved": "4%"}, "mean coordination number": {"bar": "missed, with an error in a change of 13% (15% among films), against a bar of 10% and 69% for predicting no change", "least_change_taken_as_resolved": "17%"}}}, "atoms_in_the_cell": {"Ca": 10, "Ge": 6, "O": 64, "Si": 21}, "density_g_per_cm3": 2.811, "youngs_modulus_gpa": 59.216, "mean_coordination": 4.622, "mean_bond_length_angstrom": 1.944, "formation_energy_ev_per_atom": -2.84, "static_dielectric_constant": 6.312, "refractive_index": 1.585, "tauc_gap_ev": 5.85, "bulk_modulus_gpa": 45.211, "shear_modulus_gpa": 23.101, "electronic_dielectric_constant": 2.476, "hse06_gap_between_levels_at_gamma_ev": 5.184, "failures": [], "structure_from_the_learned_potential": {"cubic_cell_side_angstrom": 11.356, "positions_angstrom": {"Ca": [[7.071, 1.744, 6.421], [9.534, 5.702, 8.158], [4.665, 4.72, 10.521], [2.505, 10.364, 10.451], [8.869, 8.892, 10.9], [6.281, 8.72, 4.798], [9.559, 3.659, 5.072], [4.69, 8.086, 9.818], [3.568, 1.848, 1.085], [5.787, 10.618, 2.023]], "Ge": [[6.042, 7.803, 1.146], [4.97, 2.479, 3.829], [8.493, 0.257, 3.792], [3.714, 5.074, 2.694], [3.142, 10.619, 5.531], [7.525, 0.188, 9.37]], "O": [[1.49, 0.569, 2.435], [5.188, 6.659, 0.181], [3.675, 5.711, 6.192], [1.974, 9.884, 6.563], [0.837, 9.476, 2.817], [10.517, 1.018, 1.093], [0.412, 4.345, 8.008], [3.913, 2.464, 10.309], [1.272, 4.872, 5.494], [9.961, 4.708, 0.461], [4.272, 10.169, 8.862], [3.557, 3.479, 3.437], [0.663, 8.247, 8.027], [1.273, 2.797, 1.361], [9.879, 6.346, 2.6], [8.454, 2.433, 0.271], [5.617, 8.434, 2.711], [10.993, 8.822, 10.449], [9.624, 6.209, 5.975], [2.88, 0.948, 5.724], [4.764, 1.047, 2.943], [8.119, 3.816, 7.321], [0.651, 5.287, 1.739], [10.517, 8.5, 4.712], [8.359, 7.463, 8.888], [8.191, 7.553, 4.081], [10.136, 10.956, 3.81], [3.176, 10.283, 1.306], [5.317, 3.346, 1.04], [8.466, 1.637, 4.808], [6.509, 11.326, 7.706], [5.411, 5.482, 2.619], [7.542, 4.673, 1.238], [2.843, 6.18, 3.691], [2.231, 8.151, 10.176], [6.22, 8.766, 7.745], [6.495, 3.305, 3.435], [5.979, 0.766, 10.112], [10.056, 3.746, 2.961], [9.641, 8.914, 2.268], [7.149, 10.571, 4.12], [3.038, 4.801, 1.075], [2.532, 3.153, 6.946], [8.281, 4.287, 9.906], [1.707, 7.43, 5.655], [8.517, 11.309, 10.921], [0.221, 6.345, 9.596], [3.286, 7.786, 7.64], [11.26, 2.709, 6.052], [2.658, 5.445, 8.71], [4.391, 1.525, 7.906], [8.235, 1.697, 8.728], [4.959, 2.478, 5.624], [5.07, 6.107, 8.614], [8.297, 9.993, 8.854], [4.75, 10.15, 6.125], [3.099, 10.171, 3.881], [8.42, 8.579, 6.421], [7.821, 7.399, 1.307], [6.21, 9.21, 0.088], [6.084, 3.163, 9.004], [1.513, 0.778, 11.165], [1.34, 4.233, 10.575], [8.087, 0.527, 2.053]], "Si": [[1.177, 5.092, 9.229], [9.3, 7.63, 5.369], [1.005, 3.662, 6.577], [3.647, 2.069, 6.584], [3.763, 6.207, 7.748], [10.691, 9.492, 3.414], [6.24, 4.155, 2.037], [0.761, 1.238, 1.113], [2.166, 10.426, 2.544], [2.363, 6.015, 5.232], [8.824, 7.524, 2.552], [5.334, 10.187, 7.691], [1.873, 8.331, 6.988], [7.865, 8.66, 7.977], [7.707, 3.258, 8.755], [8.942, 0.984, 0.755], [5.043, 1.906, 9.375], [1.495, 4.299, 0.819], [8.556, 4.02, 0.159], [10.437, 4.944, 2.039], [0.71, 7.963, 9.685]]}}, "structure_relaxed_by_dft": {"cubic_cell_side_angstrom": 11.312, "positions_angstrom": {"Ca": [[7.06, 1.743, 6.407], [9.499, 5.666, 8.123], [4.657, 4.688, 10.463], [2.477, 10.347, 10.397], [8.844, 8.86, 10.854], [6.252, 8.683, 4.781], [9.522, 3.674, 5.034], [4.664, 8.048, 9.761], [3.546, 1.837, 1.106], [5.789, 10.593, 1.986]], "Ge": [[6.016, 7.778, 1.118], [4.95, 2.463, 3.832], [8.47, 0.274, 3.797], [3.696, 5.055, 2.669], [3.118, 10.573, 5.505], [7.49, 0.186, 9.343]], "O": [[1.521, 0.575, 2.462], [5.152, 6.625, 0.168], [3.634, 5.653, 6.147], [1.951, 9.839, 6.545], [0.827, 9.444, 2.748], [10.472, 0.975, 1.145], [0.398, 4.372, 7.954], [3.866, 2.45, 10.288], [1.234, 4.811, 5.424], [9.944, 4.721, 0.434], [4.231, 10.13, 8.826], [3.535, 3.46, 3.42], [0.657, 8.18, 8.021], [1.24, 2.797, 1.396], [9.886, 6.384, 2.553], [8.47, 2.433, 0.265], [5.616, 8.428, 2.684], [10.976, 8.806, 10.448], [9.599, 6.175, 5.94], [2.861, 0.951, 5.675], [4.738, 1.019, 2.958], [8.075, 3.826, 7.289], [0.687, 5.311, 1.692], [10.48, 8.474, 4.669], [8.348, 7.428, 8.868], [8.155, 7.515, 4.055], [10.123, 10.947, 3.803], [3.195, 10.258, 1.281], [5.327, 3.318, 1.032], [8.438, 1.67, 4.792], [6.474, 11.294, 7.691], [5.395, 5.465, 2.614], [7.541, 4.663, 1.261], [2.806, 6.164, 3.653], [2.252, 8.118, 10.148], [6.199, 8.73, 7.723], [6.478, 3.294, 3.443], [5.94, 0.754, 10.105], [10.049, 3.777, 2.934], [9.562, 8.932, 2.247], [7.135, 10.537, 4.145], [3.05, 4.742, 1.039], [2.494, 3.136, 6.937], [8.221, 4.29, 9.875], [1.662, 7.375, 5.644], [8.478, 11.261, 10.892], [0.236, 6.31, 9.624], [3.288, 7.741, 7.591], [11.165, 2.665, 6.058], [2.666, 5.421, 8.698], [4.333, 1.492, 7.894], [8.201, 1.703, 8.706], [4.937, 2.477, 5.63], [5.086, 6.052, 8.54], [8.285, 9.963, 8.807], [4.73, 10.112, 6.098], [3.088, 10.079, 3.865], [8.391, 8.538, 6.391], [7.788, 7.357, 1.277], [6.204, 9.178, 0.042], [6.034, 3.136, 8.968], [1.5, 0.787, 11.155], [1.325, 4.152, 10.514], [8.03, 0.542, 2.062]], "Si": [[1.179, 5.062, 9.199], [9.27, 7.599, 5.335], [0.968, 3.628, 6.542], [3.615, 2.059, 6.567], [3.762, 6.157, 7.699], [10.648, 9.479, 3.379], [6.232, 4.137, 2.041], [0.752, 1.234, 1.156], [2.179, 10.374, 2.523], [2.321, 5.97, 5.192], [8.781, 7.517, 2.525], [5.305, 10.148, 7.663], [1.858, 8.284, 6.97], [7.846, 8.622, 7.949], [7.657, 3.259, 8.721], [8.906, 0.976, 0.771], [4.994, 1.878, 9.356], [1.497, 4.268, 0.797], [8.538, 4.021, 0.162], [10.432, 4.972, 2.008], [0.723, 7.923, 9.684]]}}, "run_times": ["melt and quench on the learned potential PET-MAD-S 1.6 (with VASP's single points, to correct its pressure), 6 runs (101 atoms): 4,548 to 9,800 s each on 4 vCPUs (AMD EPYC, Intel Xeon).", "r²SCAN+rVV10 relaxation in VASP, 6 runs (101 atoms): 623 to 1,255 s each on 16 vCPUs (AMD EPYC, Intel Xeon).", "r²SCAN response to a field in VASP, 4 runs (101 atoms): 2,033 to 2,480 s each on 16 vCPUs (AMD EPYC).", "r²SCAN response to a field in VASP (again, by damped steps, as the Born charges had missed their sum rule), 3 runs (101 atoms): 1,984 to 3,430 s each on 16 vCPUs (AMD EPYC).", "r²SCAN+rVV10 force constants in VASP, 4 runs (101 atoms): 878 to 1,350 s each on 16 vCPUs (AMD EPYC, Intel Xeon).", "r²SCAN+rVV10 elastic constants in VASP, 6 runs (101 atoms): 1,693 to 2,226 s each on 16 vCPUs (AMD EPYC, Intel Xeon).", "HSE06 levels in VASP, 4 runs (101 atoms): 174 to 277 s each on 16 vCPUs (AMD EPYC, Intel Xeon).", "r²SCAN optical spectrum in VASP, 4 runs (101 atoms): 584 to 1,038 s each on 16 vCPUs (AMD EPYC, Intel Xeon)."]}